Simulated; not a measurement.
{"formula": "Sc4ZnGeC2", "space_group": "P-6m2", "property": "electric field gradients and quadrupole couplings", "method": {"name": "r²SCAN", "program": "dft", "known_error": "In our tests on 74 crystals, none a known magnet or with a U, 83 quadrupole couplings lay typically 10% from the measured ones, but small ones can be far off, and in four salts with nearly degenerate d orbitals Fe's Mössbauer splittings were mostly 1.6 to 3 times too large."}, "notes": ["The gradients are for atoms at rest. Vzz is the tensor's principal value of largest size. A coupling is the size of eQVzz/h, for the isotope's tabulated quadrupole moment Q (Stone, IAEA, INDC(NDS)-0833, 2021). A site's number counts its element's sites in the structure's order.", "The gradients are those of the magnetic state, whose order, uneven filling of the orbitals or slight distortion can give a site a gradient or an asymmetry that the structure's symmetry forbids. Where it makes a site's atoms differ, the largest is given. An NQR line leaves out the hyperfine field of that order, which would split it.", "The remaining notes are on the crystal's structure and ground state.", "r²SCAN can give a metal moments that are too large, or that the real one lacks, and can choose the wrong order."], "caution": "Some of these results are doubtful; see the notes after them.", "values": {"sites": {"Sc1": {"Vzz_1e21_V_per_m2": 0.15, "asymmetry": 0.0, "Vzz_axis": "along c", "isotope": "45Sc", "quadrupole_coupling_size_MHz": 0.796, "highest_NQR_line_MHz": 0.17}, "Sc2": {"Vzz_1e21_V_per_m2": 1.79, "asymmetry": 0.0, "Vzz_axis": "along c", "isotope": "45Sc", "quadrupole_coupling_size_MHz": 9.5, "highest_NQR_line_MHz": 2.04}, "Zn": {"Vzz_1e21_V_per_m2": -3.92, "asymmetry": 0.0, "isotope": "67Zn", "quadrupole_coupling_size_MHz": 11.6, "highest_NQR_line_MHz": 3.47}, "Ge": {"Vzz_1e21_V_per_m2": -25.9, "asymmetry": 0.0, "isotope": "73Ge", "quadrupole_coupling_size_MHz": 123, "highest_NQR_line_MHz": 20.5}, "C": {"Vzz_1e21_V_per_m2": 0.52, "asymmetry": 0.0}}}, "structure": {"cell": {"a": 3.334, "c": 14.004}, "sites": [["Sc", "2g", 0, 0, 0.3428], ["Sc", "2h", "1/3", "2/3", 0.1673], ["Zn", "1a", 0, 0, 0], ["Ge", "1d", "1/3", "2/3", 0.5], ["C", "2i", "2/3", "1/3", 0.2526]], "relaxed_in": "r²SCAN", "starting_structure": "a calculated one from the Open Quantum Materials Database"}, "ground_state": {"method": "r²SCAN", "program": "dft", "energy_above_hull_meV_per_atom": 109, "magnetic_order": "ferromagnetic", "kind_of_order_is_decided_in_this_method": false}, "notes_on_the_results": {"notes": ["At Sc1, a coarser mesh of k-points changes the gradient by 7%.", "At Zn, Ge and C, a coarser mesh of k-points may change the gradient by up to a quarter, or by 0.04 × 10²¹ V/m² where it is small.", "The remaining notes are on the crystal's structure and ground state.", "The magnetic order is undecided, since the lowest states are too close to rank with confidence."]}, "run_times": {"this_property": ["r²SCAN single point with electric field gradients, 2 runs (8 atoms, spin-polarised): 28 s (1,805 k-points) and 54 s (3,456 k-points) on 16 vCPUs (AMD EPYC)."]}}